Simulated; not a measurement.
{"formula": "Ba2MgB2S6", "space_group": "C2/m", "property": "Seebeck coefficient against doping and temperature", "of": {"carriers": "electrons"}, "method": {"name": "Boltzmann equation at a constant relaxation time, on HSE06's bands with spin–orbit coupling, as our own script fitted them to its levels and r²SCAN's", "program": "The DFT code and BoltzTraP2 26.3.1", "known_error": "In our only tests with gaps over 1 eV in r²SCAN, on three oxides and TiCoSb, whose gaps reach 2.2 eV, it fell short of all 14 measured coefficients, typically by a third."}, "notes": ["BoltzTraP2 interpolated the bands from 339 k-points that symmetry leaves distinct, and misses further points near the edges by about 1 meV.", "Each mass is that of one parabolic band with as many electrons and the same conductivity or Seebeck coefficient.", "The values without an axis are for grains of all orientations side by side. In so low a symmetry the axes are the conductivity's principal ones, which are found anew at each doping and temperature.", "While one sign of carrier conducts, the coefficient depends on how the relaxation time changes with energy, and not on its length. The second set of values has scattering in proportion to the density of states, which in doped crystals missed measurements by more, nearly always falling short, and sometimes had the wrong sign.", "The highest power factor is sought among the dopings of 10¹⁷ to 10²¹ per cm³ that give the coefficient the carriers' own sign, and leave the Fermi level within 0.5 eV of the gap.", "Doping only moves the Fermi level in the static crystal's bands, which is crude at 10²¹ per cm³. Phonon drag and polarons are left out, and whether the crystal can be so doped or so heated isn't calculated.", "The remaining notes are on the crystal's structure and ground state.", "The gap in r²SCAN is typically 20 to 30% too narrow, by our tests."], "values": {"net_doping_per_cm3": [1e+18, 1e+19, 1e+20, 1e+21], "seebeck_coefficient_microvolt_per_K": {"300 K": [-528, -332, -148, -31], "600 K": [-610, -412, -218, -59], "900 K": [-654, -456, -259, -83]}, "seebeck_coefficient_with_scattering_by_density_of_states_microvolt_per_K": {"300 K": [-479, -285, -121, -12], "600 K": [-573, -376, -187, -29], "900 K": [-617, -419, -224, -48]}, "seebeck_coefficient_by_axis_microvolt_per_K": {"best conducting": {"300 K": [-531, -335, -150, -30], "600 K": [-610, -412, -218, -61], "900 K": [-654, -456, -260, -87]}, "second": {"300 K": [-531, -335, -151, -34], "600 K": [-613, -415, -221, -64], "900 K": [-658, -460, -264, -86]}, "third": {"300 K": [-512, -316, -138, -24], "600 K": [-600, -403, -212, -41], "900 K": [-642, -444, -248, -57]}}, "conductivity_over_relaxation_time_1e18_per_ohm_m_s": {"300 K": [0.036, 0.36, 3.5, 30], "600 K": [0.034, 0.34, 3.3, 29], "900 K": [0.032, 0.32, 3.2, 27]}, "conductivity_over_relaxation_time_by_axis_1e18_per_ohm_m_s": {"best conducting": {"300 K": [0.065, 0.65, 6.4, 53], "600 K": [0.062, 0.62, 6.1, 51], "900 K": [0.058, 0.58, 5.7, 49]}, "second": {"300 K": [0.028, 0.27, 2.7, 24], "600 K": [0.026, 0.26, 2.6, 24], "900 K": [0.025, 0.25, 2.5, 22]}, "third": {"300 K": [0.017, 0.16, 1.5, 12], "600 K": [0.014, 0.14, 1.4, 11], "900 K": [0.013, 0.13, 1.2, 9.3]}}, "fermi_level_above_the_conduction_band_bottom_eV": {"300 K": [-0.09, -0.03, 0.04, 0.28], "600 K": [-0.24, -0.12, 0.01, 0.27], "900 K": [-0.41, -0.23, -0.04, 0.26]}, "conductivity_mass_in_electron_masses": {"300 K": [0.77, 0.78, 0.81, 0.95], "600 K": [0.83, 0.83, 0.84, 0.99], "900 K": [0.88, 0.88, 0.89, 1.0]}, "seebeck_mass_in_electron_masses": {"300 K": [1.3, 1.3, 1.3, 1.0], "600 K": [1.2, 1.2, 1.2, 1.0], "900 K": [1.2, 1.2, 1.1, 0.97]}, "highest_power_factor_over_relaxation_time_1e10_W_per_m_K2_s": {"300 K": 7.7, "600 K": 17, "900 K": 27}, "doping_at_that_power_factor_per_cm3": {"300 K": 1e+20, "600 K": 2e+20, "900 K": 3e+20}, "seebeck_coefficient_at_that_power_factor_microvolt_per_K": {"300 K": -148, "600 K": -157, "900 K": -166}, "gap_of_these_bands_eV": 2.73}, "structure": {"cell": {"a": 11.452, "b": 6.45, "c": 7.671, "beta": 118.28}, "sites": [["Ba", "4i", 0.2078, 0, 0.7048], ["Mg", "2a", 0, 0, 0], ["B", "4i", 0.4462, 0, 0.2342], ["S", "4i", 0.272, 0, 0.1652], ["S", "8j", 0.0383, 0.2572, 0.2775]], "relaxed_in": "r²SCAN", "starting_structure": "a calculated one from the Alexandria database"}, "ground_state": {"method": "r²SCAN", "program": "dft", "energy_above_hull_meV_per_atom": 38, "magnetic_order": "none"}, "notes_on_the_results": {"notes": ["The bands are r²SCAN's, corrected by a fit to HSE06's own levels at 46 k-points. Near the edges the fit misses a point that is left out of it by about 1 meV, on average.", "The bands have a gap of 2.73 eV, against a gap of 2.15 eV in r²SCAN with spin–orbit coupling.", "Within 0.3 eV of their bottom, the conduction bands have minima at a point near k = (0.36, 0, −0.18) (2 valleys). Here k is in the reciprocal axes of the conventional cell. Valleys with a barrier of under 15 meV between them count as one."]}, "run_times": {"this_property": ["r²SCAN+SOC single point with band energies, 5 runs (11 atoms, 36 k-points): from 8 s (bands at 10 k-points) to 78 s (bands at 169 k-points) on 16 vCPUs, summing to 2.7 min.", "Gaussian-process model of a hybrid's correction to the bands, 3 runs: 1 to 2 s each on 4 vCPUs (AMD EPYC), summing to 5 s.", "HSE06+SOC single point with band energies, 2 runs (11 atoms, 3×3×3 k-mesh, light settings): 51 s (bands at 16 k-points) and 2.1 min (bands at 20 k-points) on 16 vCPUs.", "BoltzTraP2, band interpolation and Boltzmann transport (11 atoms, 9 bands, 339 irreducible k-points): 7 s on 4 vCPUs (AMD EPYC).", "BoltzTraP2, band interpolation and search for valleys (11 atoms, 9 bands, 339 irreducible k-points): 4 s on 4 vCPUs (AMD EPYC).", "Together these used 90 vCPU-minutes."]}}